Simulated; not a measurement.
{"formula": "Rb4CdSb2", "space_group": "R-3m", "property": "electric field gradients and quadrupole couplings", "method": {"name": "r²SCAN+rVV10", "program": "dft", "known_error": "In our tests on 74 crystals, 83 quadrupole couplings of various elements lay typically 10% from the measured ones, and within 25% four times in five, though small ones can be far off."}, "notes": ["The gradients are for atoms at rest. Vzz is the tensor's principal value of largest size. A coupling is the size of eQVzz/h, for the isotope's tabulated quadrupole moment Q (Stone, IAEA, INDC(NDS)-0833, 2021). A site's number counts its element's sites in the structure's order.", "Spin–orbit coupling is left out, which can move the gradients at and beside Sb. In our tests it moved some heavy elements' by next to nothing, and Bi's in Bi₂Se₃ by over half.", "The remaining notes are on the crystal's structure and ground state.", "Without spin–orbit coupling, a narrow gap in r²SCAN+rVV10 of a compound of Sb, Te, Hg or Tl can be too wide as well as too narrow."], "structure": {"cell": {"a": 6.248, "c": 30.25}, "sites": [["Rb", "6c", 0, 0, 0.2081], ["Rb", "6c", 0, 0, 0.3834], ["Cd", "3a", 0, 0, 0], ["Sb", "6c", 0, 0, 0.0877]], "relaxed_in": "r²SCAN+rVV10", "starting_structure": "a calculated one, made by putting other elements into a structure from the Materials Project or the Crystallography Open Database and relaxing it with the learned potential PET-OMat"}, "values": {"sites": {"Rb1": {"Vzz_1e21_V_per_m2": 0.92, "asymmetry": 0.0, "isotope": "87Rb", "quadrupole_coupling_size_MHz": 2.98, "highest_NQR_line_MHz": 1.49}, "Rb2": {"Vzz_1e21_V_per_m2": 5.97, "asymmetry": 0.0, "isotope": "87Rb", "quadrupole_coupling_size_MHz": 19.3, "highest_NQR_line_MHz": 9.63}, "Cd": {"Vzz_1e21_V_per_m2": -28.0, "asymmetry": 0.0}, "Sb": {"Vzz_1e21_V_per_m2": 16.6, "asymmetry": 0.0, "Vzz_axis": "along c (towards a neighbouring Cd)", "isotope": "121Sb", "quadrupole_coupling_size_MHz": 218, "highest_NQR_line_MHz": 65.5}}}, "ground_state": {"method": "r²SCAN+rVV10", "program": "dft", "energy_above_hull_meV_per_atom": 0, "magnetic_order": "none"}, "notes_on_the_results": {"notes": ["By Löwdin's projections, Sb's p orbital along the axis of Vzz holds 1.39 electrons, and the two across it 1.63 each on average. These counts move charge from anions to cations, so they compare only between sites with like neighbours, and to about 0.03 electron. In our tests such counts followed large changes of a gradient, but not always those of about 10%."]}, "run_times": {"this_property": ["r²SCAN+rVV10 single point with electric field gradients (7 atoms, 108 k-points): 23 s on 4 vCPUs (AMD EPYC).", "r²SCAN+rVV10 single point (7 atoms, 108 k-points): 14 s on 4 vCPUs (AMD EPYC).", "Together these used 2.5 vCPU-minutes."]}}